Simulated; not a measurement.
{"formula": "Ti4Ir3Zn", "space_group": "Fmmm", "property": "Mössbauer parameters", "of": {"nucleus": "193Ir"}, "method": {"name": "r²SCAN", "program": "dft", "known_error": "These runs use's own PAW data, which differ from the ground state's."}, "notes": ["Spin–orbit coupling is left out, which can move the gradients at and beside Ir. In our tests it moved some heavy elements' by next to nothing, and Bi's in Bi₂Se₃ by over half.", "Where the asymmetry is near 1, the signs and Vzz's axis say little."], "structure": {"cell": {"a": 5.899, "b": 6.953, "c": 11.623}, "sites": [["Ti", "16j", 0.25, 0.25, 0.1262], ["Ir", "4a", 0, 0, 0], ["Ir", "8i", 0, 0, 0.2549], ["Zn", "4b", 0, 0, 0.5]], "relaxed_in": "r²SCAN", "starting_structure": "a calculated one from the Alexandria database"}, "values": {"sites": {"Ir1": {"isomer_shift_mm_per_s": 1.69, "quadrupole_splitting_mm_per_s": 0.8, "Vzz_1e21_V_per_m2": 4.55, "asymmetry": 0.96, "Vzz_axis": "along c (towards a neighbouring Ir)"}, "Ir2": {"isomer_shift_mm_per_s": 1.5, "quadrupole_splitting_mm_per_s": 0.76, "Vzz_1e21_V_per_m2": 4.56, "asymmetry": 0.72, "Vzz_axis": "along b"}}, "mean_isomer_shift_mm_per_s": 1.56}, "ground_state": {"method": "r²SCAN", "program": "dft", "energy_above_hull_meV_per_atom": 37, "magnetic_order": "none"}, "notes_on_the_results": {"notes": ["The parameters are for atoms at rest. Velocities are for the γ ray of 73 keV. The splitting has the sign of eQVzz, for the ground level's tabulated quadrupole moment Q of +751 mb (Stone, IAEA, INDC(NDS)-0833, 2021). A site's number counts its element's sites in the structure's order.", "By Löwdin's projections in the DFT code, Ir1's d orbitals hold 8.00 electrons, and dxy + dx²−y² − (dxz + dyz)/2 − dz² is +0.07, with z along the axis of Vzz; Ir2's d orbitals hold 8.03 electrons, and dxy + dx²−y² − (dxz + dyz)/2 − dz² is −0.08, with z along the axis of Vzz. These counts move charge from anions to cations, so they compare only between sites with like neighbours, and to about 0.03 electron. A positive imbalance makes Vzz more positive, but uneven p orbitals, which aren't counted, often outweigh it.", "The isomer shift is against Ir metal, from the density at the nucleus by a straight line that is fitted to the measured shifts of 7 sites. So few sites make the known error itself unsure, and five of them are complex ions, which we calculated in salts of our own choice."]}, "run_times": {"this_property": ["r²SCAN single point with electric field gradients (8 atoms, 3,456 k-points): 2.4 min on 4 vCPUs (Intel Xeon).", "r²SCAN single point with electric field gradients on a coarser k-mesh as a check (8 atoms, 1,536 k-points): 46 s on 4 vCPUs (Intel Xeon).", "r²SCAN single point (8 atoms, 720 k-points): 26 s on 4 vCPUs (AMD EPYC).", "Together these used 14 vCPU-minutes."]}}